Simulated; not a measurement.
{"formula": "La4AgZn", "space_group": "P4/mmm", "property": "orbital make-up of the electronic states", "method": {"name": "r²SCAN, with Löwdin's projections of the states", "program": "our DFT code", "known_error": "In our tests on 61 crystals, our DFT code and VASP agreed within 0.05 eV on a centre and 1 point on a share nine times in ten, but another choice of orbitals often changes a share by 10 to 60% of itself, and typically moves a centre by 0.1 eV, or by 0.3 for an early metal's d and 0.7 for a metal's p."}, "notes": ["Our DFT code projects the states on free atoms' orbitals, made orthogonal by Löwdin's method, and our own script averages over energy, so counts and shares are approximate.", "A shell's centre is the mean energy of the middle 80% of its filled states, over all its element's atoms, and its marks are the means around their 10% and 90% points. Its count includes its share of the bonds, so a formally empty shell has one too.", "In our tests against measurement (in arXiv:1505.05245 and arXiv:2007.11150), r²SCAN put the d states of Zn and Cd 1.6 to 3.2 eV too high.", "Energies are from the Fermi level, and states are counted down to −12 eV, or −17 for La 5d and Zn 3d. A shell may have gaps between its marks, so its centre is a mean and needn't be a level. Weight in a distant band can pull a mark far out, and the centre too.", "Densities of states are of both spins, and are converged to about 5%, except beside narrow peaks and in dips. Those at the Fermi level are averaged over about 0.1 eV, so beside a steep edge they take in its tail.", "The rest of the states lies in shells that aren't named, such as most elements' outer s, or in no orbital, as between the atoms. Most metals' empty p shells aren't projected on, so their neighbours' counts and shares take in part of that weight.", "The d shell of La is wide enough to take in part of the neighbours' states, so its weight in the filled states and at the Fermi level can be too high.", "The f shell of La is empty in the free atom, so its count is mixed in from other states, and its weight in the filled states and at the Fermi level depends much on the projection.", "The remaining notes are on the crystal's structure and ground state.", "r²SCAN can give a metal moments that are too large, or that the real one lacks, and can choose the wrong order."], "structure": {"cell": {"a": 3.831, "c": 12.644}, "sites": [["La", "2g", 0, 0, 0.3614], ["La", "2h", 0.5, 0.5, 0.148], ["Ag", "1a", 0, 0, 0], ["Zn", "1d", 0.5, 0.5, 0.5]], "relaxed_in": "r²SCAN", "starting_structure": "a calculated one from the Alexandria database"}, "values": {"filled_shells": {"La 5d": {"electrons_per_atom": 2.4, "centre_eV": -1.16, "lower_mark_eV": -3.6, "upper_mark_eV": -0.2}, "La 4f": {"electrons_per_atom": 0.1, "centre_eV": -0.82, "lower_mark_eV": -3.5, "upper_mark_eV": -0.1}, "Ag 4d": {"electrons_per_atom": 9.7, "centre_eV": -4.97, "lower_mark_eV": -5.2, "upper_mark_eV": -4.7}, "Zn 3d": {"electrons_per_atom": 9.9, "centre_eV": -7.15, "lower_mark_eV": -7.2, "upper_mark_eV": -7.1}}, "states_at_the_fermi_level_per_eV_per_atom": 0.86, "mean_states_per_eV_per_atom_in_ranges_from_the_fermi_level": {"−1.5 to 0 eV": 1.0, "−0.3 to 0 eV": 1.04, "0 to 0.3 eV": 0.77, "0 to 1.5 eV": 1.31}, "shares_at_the_fermi_level_percent": {"La 5d": 73, "La 4f": 8, "Ag 4d": 1, "the rest": 18}, "states_at_the_fermi_level_per_eV_per_atom_of_its_element": {"La 5d": 0.93, "La 4f": 0.1, "Ag 4d": 0.071, "Zn 3d": 0.013}}, "ground_state": {"method": "r²SCAN", "program": "our DFT code", "energy_above_hull_meV_per_atom": 2, "magnetic_order": "ferromagnetic", "kind_of_order_is_decided_in_this_method": false}, "notes_on_the_results": {"notes": ["Within 1.5 eV of the Fermi level the density of states, per eV and atom and averaged over about 0.1 eV, is highest (2.36) at the upper end of that range. Within 1.5 eV of the Fermi level it is lowest (0.75) at +0.20 eV."]}, "run_times": {"this_property": ["Our DFT code, r²SCAN single point with density of states (6 atoms, 243 k-points, 1,734-point k-mesh for the density of states, spin-polarised): 31 s on 16 vCPUs (AMD EPYC)."]}}